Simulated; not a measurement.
{"formula": "Ca2Rh2Zn3", "space_group": "C2/m", "property": "relaxed structure and formation energy", "method": {"name": "r²SCAN", "program": "dft", "known_error": "On alloys and other crystals with few anions or none in our tests, it missed measured formation enthalpies by 0.05 eV per atom and volumes by 1.5% on average. Its competing phases and elements may have used one too. Put on one zero, their energies agreed within 0.13 meV per atom in nine of ten, but about one magnetic run in fifty ended in another state."}, "notes": ["A learned potential took the relaxation's first steps, and DFT finished it. No distortion of lower symmetry was looked for, except any that an order of spins or orbitals brings, so the crystal may be unstable against one.", "The hull is built from a list of measured and predicted phases of these elements, in the same method. Most of those were relaxed by a learned potential and then loosely by DFT, which in a few left the potential's cell as it was.", "In our tests the cohesive energies of 22 transition metals missed by 0.4 eV per atom on average, and a compound carries its elements' errors in proportion.", "The states at the Fermi level are averaged over about 0.1 eV.", "A label such as Zn1 counts that element's sites, in the structure's order.", "The formation energy is relative to fcc Ca, fcc Rh and hcp Zn.", "Our list of phases has no other structure of this formula, so none was compared."], "values": {"formation_energy_eV_per_atom": -0.482, "energy_above_hull_meV_per_atom": 16, "cohesive_energy_eV_per_atom": 3.26, "band_gap_eV": 0.0, "states_at_fermi_level_per_eV_per_atom": 0.42, "unenhanced_sommerfeld_coefficient_mJ_per_K2_per_mol_of_atoms": 0.98, "density_g_per_cm3": 5.98, "volume_Å3_per_atom": 19.14, "magnetic_order": "none", "dimensions_of_bonding": 3, "is_polar": false, "nearest_neighbours_Å": {"Rh–Zn": 2.53, "Ca–Rh": 2.9}, "neighbours": {"Ca": "4 Rh (1 at 2.90, 1 at 3.02 and 2 at 3.06 Å), 8 Zn at 3.07 to 3.39 Å and 3 Ca (1 at 3.63 and 2 at 3.64 Å)", "Rh": "5 Zn (2 at 2.53, 1 at 2.55 and 2 at 2.58 Å), 4 Ca (1 at 2.90, 1 at 3.02 and 2 at 3.06 Å) and 1 Rh at 2.94 Å", "Zn1": "4 Rh at 2.53 Å, 2 Zn at 2.73 Å and 6 Ca (4 at 3.29 and 2 at 3.34 Å) [distorted icosahedron]", "Zn2": "3 Rh (1 at 2.55 and 2 at 2.58 Å), 3 Zn (2 at 2.72 and 1 at 2.73 Å) and 5 Ca (1 at 3.07, 2 at 3.24 and 2 at 3.39 Å)"}, "lowest_mixture_of_other_formulas": [{"formula": "CaRhZn", "space_group": "Imma", "share_of_atoms": 0.429, "formation_energy_eV_per_atom": -0.511, "structure_is_from": "Alexandria"}, {"formula": "CaRh2Zn3", "space_group": "P6/mmm", "share_of_atoms": 0.286, "formation_energy_eV_per_atom": -0.538, "structure_is_by_analogy": true}, {"formula": "Ca2RhZn3", "space_group": "P6_3/mmc", "share_of_atoms": 0.286, "formation_energy_eV_per_atom": -0.438, "structure_is_by_analogy": true}], "energy_above_that_mixture_meV_per_atom": 16}, "structure": {"cell": {"a": 10.297, "b": 4.117, "c": 7.057, "beta": 116.43}, "sites": [["Ca", "4i", 0.3619, 0, 0.2265], ["Rh", "4i", 0.3654, 0, 0.8005], ["Zn", "2a", 0, 0, 0], ["Zn", "4i", 0.1539, 0, 0.4302]], "relaxed_in": "r²SCAN", "before_relaxation": {"source": "a calculated one from the Open Quantum Materials Database", "space_group": "C2/m", "cell": {"a": 10.264, "b": 4.172, "c": 7.042, "beta": 115.53}, "sites": [["Ca", "4i", 0.3599, 0, 0.2262], ["Rh", "4i", 0.3648, 0, 0.7983], ["Zn", "2a", 0, 0, 0], ["Zn", "4i", 0.1469, 0, 0.432]]}}, "notes_on_the_results": {"notes": ["The relaxed crystal is itself among the listed phases, one from OQMD.", "No lower state came from starting with parallel or opposed spins."]}, "run_times": {"relaxation_and_ground_state": ["The learned potential PET-MAD, first guess at the structure, which DFT may not use (7 atoms): 12 s on 4 vCPUs (AMD EPYC).", "r²SCAN single point, 8 runs (7 atoms): from 9 s (240 k-points, light settings) to 25 s (240 k-points, spin-polarised, light settings) on 4 vCPUs (AMD EPYC), summing to 2.0 min.", "r²SCAN single point, 5 runs: from 7 s (7 atoms, 720 k-points) to 20 s (14 atoms, 144 k-points, spin-polarised, light settings) on 16 vCPUs (AMD EPYC), summing to 59 s.", "r²SCAN relaxation, 2 runs (7 atoms): 12 s (288 k-points, 6 steps) and 19 s (720 k-points, 5 steps) on 16 vCPUs (AMD EPYC).", "r²SCAN single point with band energies (7 atoms, 360 k-points, bands at 418 k-points): 15 s on 16 vCPUs (AMD EPYC).", "Together these used 37 vCPU-minutes."]}}